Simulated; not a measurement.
{"material": "amorphous Hf₀.₇Mg₀.₃O₁.₂₄N₀.₃₁ on SiGe", "family": "amorphous insulators on silicon, germanium and other cubic channels", "design": {"channel": "SiGe", "host": "Hf", "guest": "Mg", "share": 0.3, "nitrogen": 0.2}, "what": "band alignment of amorphous Hf₀.₇Mg₀.₃O₁.₂₄N₀.₃₁ and SiGe(001), as the mean of 10 stacks", "method": "A stack is periodic, with two abrupt interfaces on SiGe(001), and has no native oxide, interlayer, hydrogen or fixed charge. The insulator has just enough extra anions to take the electrons of the faces' cut bonds. The channel is an unstrained, ordered cell of eight atoms, and not a random alloy. The insulator was melted and quenched between the faces by the learned potential PET-MAD, with every mass set to 25 u, under restraints that keep the channel whole, its back bonds free of anions, the anions apart and the film unpolarised. Then r²SCAN relaxed it for up to about eight steps at one k-point, with the channel's inner planes held, and lined up the two sides by the potentials at their atoms. The insulator's edges are medians over 6 cells of the glass alone, which PET-MAD quenched and r²SCAN relaxed. They are from PBE0 with 1/ε∞ of exact exchange, in one snapshot of PET-MAD's zero-point and 300 K vibrations. The channel's edges are HSE06's at r²SCAN's lattice, with the valence edge raised as spin–orbit coupling raises r²SCAN's. The code is our DFT code, but for the channel's lattice and spin–orbit shift and the glass's ε∞, which are VASP's. The optical permittivity is from r²SCAN in VASP.", "check_against_measurements": {"summary": "This method failed its check, against internal photoemission from one group on 12 channels and photoemission from seven groups on silicon. Between channels, a change in the insulator's conduction edge over the channel's valence edge was 0.68 eV off (root mean square), where 0.5 was allowed and predicting no change gives 0.70. A change of insulator was 0.69 eV off for electrons, against 0.64, and 0.87 for holes, against 0.92. Without silica, both were about twice as far off as predicting no change. Against internal photoemission, the conduction edges of insulators other than silica lay 0.5 eV too low on silicon, on average, and 0.5 eV too high on germanium. Barriers for holes were 0.7 eV too high on average, and Al₂O₃'s and HfO₂'s on silicon 0.9 to 2.3 eV too high. Nine of the alloy channels weren't compared, SiGe among them. The channel's gap, which the barrier for electrons subtracts, is unchecked, as are the density, the permittivity and the bonds.", "properties": {}}, "caveats": ["The potential feels no long-range field, and it sets where the ions near the interface end up, and so the interface's dipole. Melting eight pairs again in r²SCAN moved their mean barriers by up to 0.7 eV, and the standard errors leave that out.", "A stack has a gap if r²SCAN gives it over 0.3 eV at its one k-point. The others are averaged in, and the mean is unsound if they are the majority.", "By our own rule, a cell is partly crystallised if its cations' strongest Bragg peak is over half a perfect crystal's. Glassy ones have 0.15 to 0.4 of it, and some lie between.", "The hybrid's gaps of these glasses can miss those of real films by about 2 eV either way. Silica's is 9.9 eV against a measured 8.9 (Afanas'ev and Stesmans, 2000)."], "percent_of_stacks_with_a_gap": 70.0, "channel_gap_ev": 0.881, "values": {"electron_barrier_ev": 1.957, "hole_barrier_ev": 1.932, "insulator_gap_ev": 4.77, "density_g_cm3": 8.046, "optical_permittivity": 4.381}, "standard_errors_of_sampling": {"electron_barrier_ev": 0.155, "hole_barrier_ev": 0.142, "insulator_gap_ev": 0.052, "density_g_cm3": 0.092, "optical_permittivity": 0.044}, "standard_deviation_between_stacks_ev": 0.44, "with_the_glass_edges_from": {"r2scan": {"electron_barrier_ev": 1.562, "hole_barrier_ev": 1.263}, "hse06": {"electron_barrier_ev": 1.822, "hole_barrier_ev": 1.813}, "dielectric_dependent_pbe0_at_rest": {"electron_barrier_ev": 2.107, "hole_barrier_ev": 2.085}}, "partly_crystallised_but_counted_with_the_rest": {"stacks": "0 of 10", "cells_of_the_glass": "1 of 6"}, "definitions": "The barrier for holes is the channel's valence edge less the insulator's, and that for electrons is the insulator's conduction edge less the channel's. By our own rule, the glass's valence edge passes over one filled level for every 20 anions, which in oxides usually puts it 0.2 to 0.7 eV under the highest, and with nitrogen can put it further. Its conduction edge passes over up to as many empty levels that are spread over fewer than ten atoms.", "run_times": ["r²SCAN and HSE06 on the channel's crystal in our DFT code (8 atoms): 40 s on 16 vCPUs (AMD EPYC).", "melt, quench and vibrations of the glass with PET-MAD, 6 runs (109 atoms): 2,647 to 2,708 s each on 4 vCPUs (AMD EPYC).", "r²SCAN relaxation of the glass in our DFT code, 6 runs (109 atoms): 307 to 962 s each on 16 vCPUs (AMD EPYC, Intel Xeon).", "levels of the glass in our DFT code, once with HSE06 and twice with dielectric-dependent PBE0, 6 runs (109 atoms): 606 to 1,648 s each on 16 vCPUs (AMD EPYC, Intel Xeon).", "melt and quench of the insulator on the channel with PET-MAD, 10 runs (230 atoms): 493 to 1,483 s each on 16 vCPUs (AMD EPYC, Intel Xeon).", "r²SCAN relaxation of the stack in our DFT code, 10 runs (230 atoms): 361 to 1,112 s each on 16 vCPUs (AMD EPYC, Intel Xeon)."]}